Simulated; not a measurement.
{"formula": "TaNbSn4", "space_group": "I4/mcm", "property": "Mössbauer parameters", "of": {"nucleus": "119Sn"}, "method": {"name": "r²SCAN", "program": "dft", "known_error": "In our tests its isomer shifts missed 27 measured ones by 0.12 mm/s on average, and its splittings were typically a quarter off, and too large for tin(II)."}, "notes": ["The parameters are for atoms at rest. Velocities are for the γ ray of 23.87 keV. The splitting has the sign of eQVzz, for the excited level's tabulated quadrupole moment Q of −132 mb (Stone, IAEA, INDC(NDS)-0833, 2021).", "The hyperfine field rests on the calculated magnetic order, leaves out its orbital and dipolar parts, and isn't given as a value. At Sb in Pd₂MnSb it was 15% too large (Phys. Rev. C 13, OSTI 7362589).", "The isomer shift is against CaSnO₃ or SnO₂, from the density at the nucleus by a straight line that is fitted to the measured shifts of 27 sites. How well it ranks similar crystals hasn't been tested.", "Spin–orbit coupling is left out, which can move the gradients at and beside Ta and Sn. In our tests it moved some heavy elements' by next to nothing, and Bi's in Bi₂Se₃ by over half.", "The gradients are those of the magnetic state, whose order, uneven filling of the orbitals or slight distortion can give a site a gradient or an asymmetry that the structure's symmetry forbids.", "The remaining notes are on the crystal's structure and ground state.", "r²SCAN puts grey tin, the reference for Sn, about 0.1 eV per atom too far below white tin, the metal (against the real difference in Mehl et al., arXiv:2010.07168). So a metal's formation energy can be about 0.1 eV too high for each Sn atom, as our fit to measured intermetallics also finds, with a wide scatter. That changes its energy above the hull only where elemental Sn is a competing phase."], "caution": "The crystal's structure or ground state is in some doubt; see the notes after the results.", "structure": {"cell": {"a": 6.903, "c": 11.412}, "sites": [["Ta", "4c", 0, 0, 0], ["Nb", "4a", 0, 0, 0.25], ["Sn", "16l", 0.1549, 0.6549, 0.1301]], "relaxed_in": "r²SCAN", "starting_structure": "a calculated one from the Alexandria database"}, "values": {"sites": {"Sn": {"isomer_shift_mm_per_s": 2.0, "quadrupole_splitting_mm_per_s": 1.67, "Vzz_1e21_V_per_m2": -20.0, "asymmetry": 0.2, "Vzz_axis": "at right angles to c", "contact_hyperfine_field_T": null}}}, "ground_state": {"method": "r²SCAN", "program": "dft", "energy_above_hull_meV_per_atom": 98, "magnetic_order": "ferromagnetic"}, "notes_on_the_results": {"notes": ["At Sn the calculation gives a contact hyperfine field of +0.1 T, counted as positive along the crystal's net spin moment.", "By Löwdin's projections, Sn's valence shell holds 1.41 s and 2.66 p electrons, of which the p orbital along the axis of Vzz holds 1.04 electrons, and the two across it 0.81 each on average. These counts move charge from anions to cations, so they compare only between sites with like neighbours, and to about 0.03 electron. In our tests such counts followed large changes of a gradient, but not always those of about 10%. In a few test crystals an s electron was worth about +3.6 mm/s of shift, and a p electron −0.4.", "The remaining notes are on the crystal's structure and ground state.", "DFT often gives a metal weak moments that the real one lacks, so this one's may not be real."]}, "run_times": {"this_property": ["r²SCAN single point with electric field gradients, 2 runs (12 atoms, spin-polarised): 18 s (7×7×7 k-mesh) and 60 s (9×9×9 k-mesh) on 16 vCPUs.", "r²SCAN single point (12 atoms, 8×8×8 k-mesh, spin-polarised): 30 s on 16 vCPUs (AMD EPYC).", "Together these used 29 vCPU-minutes."]}}